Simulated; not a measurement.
{"formula": "Sr2MgAu3Al4", "space_group": "P-4m2", "property": "Bader charges", "method": {"name": "r²SCAN, with Bader's analysis of the density", "program": "our DFT code", "known_error": "In our tests on over 100 crystals, our DFT code's and VASP's mean charges of an element differed by 0.01 e in the median, and by about 0.3 e at most, in perchlorates, where our DFT code's match a calculation with all the electrons."}, "notes": ["Sites are numbered by element in the order of the structure's list, and are given only where an element's atoms differ by 0.05 e or more.", "A Bader charge is not an oxidation state: in a salt it's usually smaller, and in an alloy it also counts how the atoms share the space.", "Our own script averages the atoms' charges, and gives any maximum of the density on a bond between two like atoms of a non-metal or metalloid to those atoms.", "Electrons between the atoms, as in an electride, count as an atom's unless the density has a maximum there.", "The values leave out spin–orbit coupling."], "values": {"mean_charges_e": {"Sr": 1.38, "Mg": 1.41, "Au": -2.62, "Al": 0.92}, "charges_of_unlike_sites_e": {"Au1": -2.27, "Au2": -2.8, "Al1": 1.55, "Al2": 1.57, "Al3": 0.29}, "mean_basin_volumes_Å3": {"Sr": 19.1, "Mg": 7.7, "Au": 37.1, "Al": 15.1}}, "structure": {"cell": {"a": 4.449, "c": 10.998}, "sites": [["Sr", "2g", 0, 0.5, 0.2556], ["Mg", "1a", 0, 0, 0], ["Au", "1b", 0.5, 0.5, 0], ["Au", "2g", 0, 0.5, 0.6239], ["Al", "1c", 0.5, 0.5, 0.5], ["Al", "1d", 0, 0, 0.5], ["Al", "2g", 0, 0.5, 0.8569]], "relaxed_in": "r²SCAN", "starting_structure": "a calculated one from the Alexandria database"}, "ground_state": {"method": "r²SCAN", "program": "our DFT code", "energy_above_hull_meV_per_atom": 47, "magnetic_order": "none"}, "run_times": {"this_property": ["Our DFT code, r²SCAN single point with Bader charges (10 atoms, 384 k-points): 24 s on 4 vCPUs (AMD EPYC)."]}}